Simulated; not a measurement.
{"formula": "Ca2SnO4", "space_group": "Cmce", "property": "Bader charges", "method": {"name": "r²SCAN, with Bader's analysis of the density", "program": "our DFT code", "known_error": "In our tests on over 100 crystals, our DFT code's and VASP's mean charges of an element differed by 0.01 e in the median, and by about 0.3 e at most, in perchlorates, where our DFT code's match a calculation with all the electrons."}, "notes": ["A Bader charge is not an oxidation state: in a salt it's usually smaller, and in an alloy it also counts how the atoms share the space.", "Our own script averages the atoms' charges, and gives any maximum of the density on a bond between two like atoms of a non-metal or metalloid to those atoms.", "The values leave out spin–orbit coupling.", "The remaining notes are on the crystal's structure and ground state.", "The gap in r²SCAN is typically 20 to 30% too narrow, by our tests."], "values": {"mean_charges_e": {"Ca": 1.59, "Sn": 2.55, "O": -1.43}, "mean_basin_volumes_Å3": {"Ca": 12.4, "Sn": 9.5, "O": 15.1}}, "structure": {"cell": {"a": 5.608, "b": 11.781, "c": 5.741}, "sites": [["Ca", "8f", 0, 0.1518, 0.4886], ["Sn", "4a", 0, 0, 0], ["O", "8e", 0.25, 0.4616, 0.25], ["O", "8f", 0, 0.1674, 0.0916]], "relaxed_in": "r²SCAN", "starting_structure": "a guess, made by putting other elements into another crystal's structure, and relaxing or resizing it with learned potentials"}, "ground_state": {"method": "r²SCAN", "program": "our DFT code", "energy_above_hull_meV_per_atom": 79, "magnetic_order": "none"}, "notes_on_the_results": {"notes": ["The remaining notes are on the crystal's structure and ground state.", "The crystal lies 79 meV per atom above another structure of this formula, a measured one (COD 1529022) in space group Pbam."]}, "run_times": {"this_property": ["Our DFT code, r²SCAN single point with Bader charges (14 atoms, 200 k-points): 17 s on 4 vCPUs (AMD EPYC)."]}}